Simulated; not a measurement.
{"material": "amorphous SiO₂/largely crystalline HfO₂ with an oxide layer of 75% In and 25% Ge", "family": "dipole layers between amorphous silica and largely crystalline hafnia", "design": {"dopant": "Ge", "codopant": "In", "share": 75}, "added_cations_1e14_per_cm2": {"Ge": 1.81, "In": 5.44}, "method": "Learned potentials made this structure. NEP89 quenched the two films, and PET-MAD relaxed them, and then, with every mass set to 25 u, melted the middle of the stack at 5000 K, held it at 3200 K for 4.5 ps, cooled it to 1400 K in 9 ps and then to 100 K, and relaxed it. r²SCAN at 500 eV (PAW, Γ point, dipole correction) then relaxed it for up to 12 steps, towards 0.12 eV/Å. Atoms tagged 0 stayed where the potentials put them, and those tagged 2 moved as one body. The undoped stacks' and crystalline oxides' values were calculated beforehand in the DFT code, with the same PAW files. A threshold shift is the vacuum step of a blank, which is the same stack with a layer of HfO₂, less this stack's.", "check_against_measurements": "This method missed its check: for six elements, differences between mean shifts were 0.32 V off, where 0.25 was allowed and predicting no change gives 0.44. That supports a large change's direction, and not its size. The other quantities are unchecked. No measured shift was compared for Ge. No measured shift was compared for In.", "limits": "There is no silicon channel, gate metal or fixed charge, and the layer was put at the interface by hand. The potentials have no explicit long-range electrostatics. PET-MAD's energies favour large dipoles more than r²SCAN's do, so it probably exaggerates differences between layers. The slab's free faces can set its gap. The melt's height is fixed by an assumed volume for each oxide, which the added thickness mostly repeats.", "note": "This is one small glass. Its step scatters from glass to glass by 0.6 to 1.2 V, depending on the layer, so only the mean of many is a prediction. A state's shares are as the DFT code divides it among the atoms, and another division would give other shares.", "zero_of_the_shifts": "The blank only adds HfO₂ to HfO₂, which should shift nothing, yet its vacuum step lies 0.26 ± 0.05 V from that of the stack with no layer, for an unknown cause. So the zero of these shifts is unsure by about that much, and those from the blank were mostly more negative than the measured ones. This layer's mean shift is negative from the blank and positive from the stack with no layer, so the calculation doesn't show which way it moves a threshold.", "threshold_shift_of_all_cells_V": {"mean": -0.143, "standard_error": 0.076, "cells": 127, "mean_from_the_stack_with_no_layer": 0.118}, "r2SCAN": {"vacuum_step_hafnia_less_silica_eV": -1.818, "slab_gap_eV": 3.139, "highest_filled_state_shares": {"O": 0.95, "Si": 0.01, "Hf": 0.03, "Ge": 0.0, "In": 0.02}, "lowest_empty_state_shares": {"O": 0.57, "Si": 0.02, "Hf": 0.08, "Ge": 0.03, "In": 0.29}, "threshold_shift_V": 1.271, "largest_force_left_eV_per_angstrom": 0.247, "dopants": {"Ge": {"effective_coordination_number": 4.44, "oxygen_bond_angstrom": 1.804, "share_of_its_oxygens_on_Si": 0.33, "share_of_its_oxygens_on_Hf": 0.56}, "In": {"effective_coordination_number": 4.92, "oxygen_bond_angstrom": 2.136, "share_of_its_oxygens_on_Si": 0.43, "share_of_its_oxygens_on_Hf": 0.7}}, "Si_O_Si_bridges": 41, "oxygens_on_one_Si": 14, "O_O_bonds": 0}, "structure_from_the_learned_potentials": {"cell_angstrom": [10.5, 10.5, 29.0], "elements": "O O Si Si O O O O O Si O O O Si Si Si O O Si O Si O O Si O Si O Si O O O O O O O Si Si O Si O Si Si Si O O O Si Si O Si O O O O Si O O Si O O O O O O Si O O O O O Si O Hf O O O O Hf Hf Hf O O O O O Hf O Hf O Hf O O O O Hf Hf O O Hf O O O Hf Hf Hf O O O O Hf O O Hf O O Hf Hf O O O O O O O O Hf O Hf O O O O Hf O O O Hf Hf O Hf O O Hf O O O Ge O O In In In Ge O O In O O O O In O O In O", "tags": "010111000101001111101011001110110110000000100001010000011011101101010011221212221111212121112222121211121222112221121122122111121112122122211212111111111111111111111", "positions_angstrom": [[4.548, 9.423, 6.248], [9.864, 3.5, 9.302], [1.286, 8.733, 8.857], [0.299, 2.244, 9.775], [1.16, 0.478, 16.7], [4.006, 1.99, 11.122], [8.358, 1.677, 8.418], [8.595, 7.397, 7.712], [8.01, 4.345, 7.523], [4.823, 5.455, 9.966], [7.079, 8.586, 5.758], [9.92, 1.072, 10.457], [4.397, 6.359, 8.635], [4.321, 5.8, 7.138], [7.355, 6.952, 11.303], [4.028, 1.011, 12.458], [8.555, 6.7, 10.23], [7.279, 2.05, 14.655], [7.68, 3.476, 15.29], [0.946, 1.65, 8.4], [9.359, 7.601, 9.154], [2.76, 8.645, 8.17], [5.956, 1.379, 9.647], [3.323, 5.416, 12.588], [8.089, 6.135, 5.532], [7.242, 4.876, 6.179], [5.274, 10.485, 12.274], [4.64, 2.355, 9.659], [2.691, 0.064, 12.383], [6.336, 0.711, 5.276], [6.098, 6.124, 10.706], [10.179, 3.945, 12.508], [6.229, 2.314, 7.316], [3.604, 5.341, 10.986], [0.96, 1.855, 13.531], [0.662, 1.818, 6.79], [0.393, 9.435, 6.182], [3.767, 2.085, 8.25], [6.037, 2.273, 5.718], [2.039, 2.406, 6.214], [8.977, 3.139, 7.987], [6.831, 1.205, 8.316], [10.244, 10.024, 10.715], [0.237, 0.528, 5.883], [6.647, 10.227, 7.695], [4.456, 2.57, 5.577], [3.451, 2.866, 6.833], [6.264, 9.374, 12.866], [1.895, 8.942, 5.741], [1.101, 3.184, 12.468], [9.952, 2.892, 6.705], [6.951, 3.549, 5.207], [3.434, 4.455, 7.115], [9.718, 8.455, 5.589], [8.378, 7.651, 6.124], [4.609, 5.244, 13.544], [1.339, 2.707, 10.922], [3.227, 8.516, 6.596], [10.324, 9.873, 12.327], [2.299, 4.153, 12.928], [2.917, 7.327, 16.238], [3.613, 6.975, 6.268], [4.1, 1.752, 13.889], [5.138, 3.906, 9.558], [6.135, 9.835, 6.198], [6.815, 8.465, 11.633], [0.512, 7.299, 9.034], [5.532, 8.448, 14.03], [0.296, 9.447, 7.796], [5.799, 5.492, 6.572], [7.793, 0.538, 14.933], [1.245, 9.614, 10.189], [1.434, 0.147, 22.264], [5.269, 8.901, 21.785], [9.247, 3.66, 19.945], [0.066, 0.151, 23.736], [1.177, 7.141, 20.093], [9.271, 1.897, 23.364], [1.434, 7.147, 22.263], [9.271, 8.896, 23.367], [6.399, 4.074, 19.887], [2.028, 3.214, 16.37], [6.519, 8.904, 18.217], [0.252, 6.255, 14.32], [5.314, 7.15, 23.743], [8.09, 7.35, 17.537], [8.126, 0.147, 23.792], [5.183, 8.959, 19.722], [2.546, 1.897, 21.98], [10.251, 5.496, 19.622], [4.038, 0.325, 19.542], [6.972, 3.774, 16.668], [0.067, 7.15, 23.737], [8.126, 3.648, 23.791], [4.019, 8.896, 23.368], [6.683, 7.147, 22.269], [7.361, 4.702, 14.305], [0.019, 5.403, 21.779], [2.422, 10.408, 18.247], [7.794, 1.898, 21.98], [4.187, 2.638, 17.787], [9.333, 2.108, 17.874], [7.881, 3.608, 18.428], [1.434, 3.647, 22.263], [7.704, 0.152, 18.47], [8.126, 7.146, 23.793], [5.315, 0.149, 23.741], [7.795, 5.398, 21.98], [6.496, 0.048, 20.174], [5.032, 2.033, 19.567], [7.797, 8.897, 21.981], [5.315, 3.649, 23.743], [4.018, 5.397, 23.369], [1.136, 5.363, 18.083], [1.203, 3.794, 20.128], [4.019, 1.896, 23.37], [9.337, 5.227, 13.698], [5.809, 6.955, 20.058], [0.02, 8.902, 21.78], [5.268, 5.402, 21.785], [9.08, 9.237, 17.935], [0.066, 3.649, 23.735], [2.874, 3.648, 23.791], [9.391, 0.572, 15.236], [1.093, 8.731, 17.985], [10.486, 1.941, 19.673], [7.047, 10.458, 16.268], [6.684, 0.146, 22.269], [9.207, 0.28, 19.858], [6.725, 1.901, 18.504], [9.108, 7.278, 19.595], [2.874, 0.147, 23.791], [2.355, 7.043, 18.085], [0.019, 1.902, 21.778], [2.548, 8.898, 21.977], [1.24, 10.452, 20.091], [9.27, 5.397, 23.365], [6.682, 3.648, 22.269], [5.268, 1.903, 21.785], [2.515, 3.758, 18.439], [3.807, 5.657, 18.653], [2.873, 7.147, 23.79], [10.312, 8.918, 19.65], [2.546, 5.398, 21.978], [6.385, 7.134, 16.283], [2.684, 6.877, 12.75], [1.171, 0.075, 13.209], [8.703, 5.431, 18.047], [1.76, 1.887, 18.688], [3.6, 1.896, 15.849], [1.907, 7.387, 14.484], [5.373, 9.012, 16.179], [4.995, 5.27, 19.949], [7.904, 6.455, 12.746], [7.486, 10.122, 13.639], [10.355, 9.381, 16.148], [9.338, 3.659, 15.258], [3.899, 10.413, 16.656], [3.936, 3.7, 20.109], [1.27, 9.41, 14.521], [0.178, 2.22, 16.053], [9.22, 7.637, 16.026], [3.541, 8.535, 18.744], [6.084, 6.36, 14.33], [9.209, 9.072, 9.909]]}, "structure_after_r2SCAN": {"cell_angstrom": [10.5, 10.5, 29.0], "elements": "O O Si Si O O O O O Si O O O Si Si Si O O Si O Si O O Si O Si O Si O O O O O O O Si Si O Si O Si Si Si O O O Si Si O Si O O O O Si O O Si O O O O O O Si O O O O O Si O Hf O O O O Hf Hf Hf O O O O O Hf O Hf O Hf O O O O Hf Hf O O Hf O O O Hf Hf Hf O O O O Hf O O Hf O O Hf Hf O O O O O O O O Hf O Hf O O O O Hf O O O Hf Hf O Hf O O Hf O O O Ge O O In In In Ge O O In O O O O In O O In O", "tags": "010111000101001111101011001110110110000000100001010000011011101101010011221212221111212121112222121211121222112221121122122111121112122122211212111111111111111111111", "positions_angstrom": [[4.548, 9.423, 6.248], [9.849, 3.517, 9.293], [1.286, 8.733, 8.857], [0.262, 2.252, 9.763], [0.612, 0.343, 16.557], [3.903, 2.07, 11.009], [8.358, 1.677, 8.418], [8.595, 7.397, 7.712], [8.01, 4.345, 7.523], [4.836, 5.416, 9.94], [7.079, 8.586, 5.758], [9.877, 1.066, 10.406], [4.397, 6.359, 8.635], [4.321, 5.8, 7.138], [7.33, 6.956, 11.244], [3.868, 1.046, 12.283], [8.533, 6.666, 10.193], [7.21, 2.056, 14.275], [7.452, 3.494, 14.95], [0.946, 1.65, 8.4], [9.357, 7.576, 9.141], [2.76, 8.645, 8.17], [5.957, 1.388, 9.648], [3.095, 5.431, 12.44], [8.089, 6.135, 5.532], [7.242, 4.876, 6.179], [4.96, 10.39, 11.974], [4.656, 2.377, 9.61], [2.444, 0.245, 12.278], [6.336, 0.711, 5.276], [6.095, 6.007, 10.776], [10.098, 4.261, 12.694], [6.229, 2.314, 7.316], [3.593, 5.205, 10.919], [0.669, 1.924, 13.509], [0.662, 1.818, 6.79], [0.393, 9.435, 6.182], [3.767, 2.085, 8.25], [6.037, 2.273, 5.718], [2.039, 2.406, 6.214], [8.977, 3.139, 7.987], [6.831, 1.205, 8.316], [10.168, 10.015, 10.653], [0.237, 0.528, 5.883], [6.647, 10.227, 7.695], [4.456, 2.57, 5.577], [3.451, 2.866, 6.833], [6.002, 9.337, 12.571], [1.895, 8.942, 5.741], [0.89, 3.316, 12.505], [9.952, 2.892, 6.705], [6.951, 3.549, 5.207], [3.434, 4.455, 7.115], [9.718, 8.455, 5.589], [8.378, 7.651, 6.124], [4.221, 5.537, 13.579], [1.155, 2.787, 10.991], [3.227, 8.516, 6.596], [10.152, 9.876, 12.265], [2.211, 4.126, 12.917], [3.006, 7.562, 15.982], [3.613, 6.975, 6.268], [4.104, 1.743, 13.714], [5.2, 3.904, 9.471], [6.135, 9.835, 6.198], [6.625, 8.429, 11.378], [0.512, 7.299, 9.034], [5.269, 8.422, 13.744], [0.296, 9.447, 7.796], [5.799, 5.492, 6.572], [7.517, 0.499, 14.604], [1.189, 9.608, 10.19], [1.032, 0.076, 21.886], [4.867, 8.83, 21.407], [8.875, 3.561, 19.548], [-0.336, 0.08, 23.359], [0.798, 7.058, 19.716], [8.869, 1.825, 22.986], [1.031, 7.076, 21.885], [8.869, 8.824, 22.989], [6.032, 4.007, 19.51], [1.7, 3.102, 16.086], [6.08, 8.867, 17.826], [0.373, 6.44, 14.544], [4.912, 7.079, 23.365], [7.659, 7.236, 17.204], [7.724, 0.075, 23.415], [4.787, 8.92, 19.364], [2.144, 1.826, 21.603], [9.885, 5.41, 19.244], [3.674, 0.274, 19.173], [6.579, 3.69, 16.266], [-0.335, 7.078, 23.36], [7.724, 3.576, 23.413], [3.616, 8.824, 22.99], [6.281, 7.076, 21.891], [7.205, 4.73, 13.966], [-0.383, 5.332, 21.402], [2.03, 10.334, 17.904], [7.392, 1.826, 21.603], [3.883, 2.676, 17.473], [8.906, 1.984, 17.519], [7.498, 3.518, 18.035], [1.032, 3.576, 21.886], [7.33, 0.082, 18.052], [7.723, 7.075, 23.416], [4.912, 0.078, 23.364], [7.393, 5.327, 21.602], [6.13, -0.025, 19.801], [4.663, 1.978, 19.22], [7.395, 8.825, 21.603], [4.913, 3.578, 23.365], [3.616, 5.325, 22.991], [0.797, 5.324, 17.704], [0.81, 3.751, 19.754], [3.617, 1.824, 22.992], [9.295, 5.561, 13.956], [5.445, 6.885, 19.667], [-0.383, 8.83, 21.403], [4.866, 5.33, 21.408], [8.67, 9.073, 17.502], [-0.336, 3.577, 23.358], [2.471, 3.577, 23.413], [9.109, 0.402, 14.914], [0.692, 8.549, 17.553], [10.094, 1.831, 19.283], [6.678, 10.458, 15.9], [6.281, 0.075, 21.892], [8.83, 0.153, 19.445], [6.351, 1.824, 18.162], [8.717, 7.192, 19.268], [2.472, 0.075, 23.414], [2.036, 6.988, 17.683], [-0.383, 1.831, 21.401], [2.145, 8.826, 21.599], [0.841, 10.346, 19.715], [8.868, 5.326, 22.988], [6.28, 3.576, 21.891], [4.865, 1.831, 21.407], [2.142, 3.709, 18.104], [3.442, 5.596, 18.284], [2.471, 7.076, 23.413], [9.927, 8.806, 19.258], [2.144, 5.326, 21.601], [6.0, 7.029, 16.047], [2.29, 6.828, 12.332], [0.955, 0.155, 13.132], [8.322, 5.356, 17.702], [1.43, 1.825, 18.404], [3.4, 1.929, 15.585], [2.051, 7.499, 14.173], [4.889, 8.895, 15.878], [4.63, 5.202, 19.573], [7.915, 6.688, 12.74], [7.211, 10.121, 13.296], [9.988, 9.125, 15.747], [9.088, 3.769, 15.21], [3.501, 10.427, 16.363], [3.559, 3.649, 19.783], [1.144, 9.426, 14.373], [-0.156, 2.103, 15.75], [8.71, 7.364, 15.553], [3.056, 8.467, 18.559], [5.972, 6.382, 14.068], [9.152, 9.054, 9.854]]}, "run_times": ["melt and quench of 2 cells with the learned potential PET-MAD, 64 runs (165 atoms): 2,403 to 6,592 s each on 4 vCPUs (AMD EPYC, Intel Xeon).", "r²SCAN relaxation, 128 runs (165 atoms): 144 to 1,420 s each on 16 vCPUs (AMD EPYC, Intel Xeon).", "HSE06 single point, 4 runs (165 atoms): 436 to 690 s each on 16 vCPUs (AMD EPYC, Intel Xeon)."]}